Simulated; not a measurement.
{"molecule": "PH2(NMe2)", "what": "How (dimethylamino)phosphine ionises, takes up an electron and breaks into ions, in the gas", "formula": "C2H8NP", "ligands": {"NMe2": "dimethylamido"}, "about": "Each species is calculated as one molecule in vacuum, in its lowest form found. Molecules are chosen to fill series, and some have never been made.", "series": ["The ions of MH2(NMe2), in the gas", "The ions of PH2X, in the gas", "The ions of PHₙ(NMe2), in the gas", "The ions of PH₃₋ₙ(NMe2)ₙ, in the gas", "Ions by the loss of H from MH2(NMe2), in the gas", "Ions by the loss of H from PH2X, in the gas", "Ions by the loss of NMe2 from MH2(NMe2), in the gas", "Ions by the loss of X from PH2X, in the gas", "Ions by the loss of NMe2 from PHₙ(NMe2), in the gas"], "method": {"program": "PySCF 2.15.1, with density fitting. Our own code converges most of its orbitals, by direct minimisation, moves the atoms, and does some of its sums in a faster order.", "structures": "Relaxed in ωB97X-D3(BJ) and def2-TZVP (def2-SVP on C and H past 12 atoms), with core potentials beyond Kr, and with diffuse s and p functions for an anion. Differences of its forces gave the harmonic vibrations. Hirshfeld's charges and spins rest on spherical, spin-restricted Hartree–Fock atoms in their ground configurations, with fractional fillings.", "search": "A neutral's shapes, conformers and spins were searched with the learned potential OrbMol-v2, and then with DFT. Each ion was relaxed in its likely spins, first in def2-SVP, from the neutral's structure, from forms that the potential proposed and, with up to 8 atoms, from stretched and bent ones. NMe2⁺ also started with a hydrogen moved on to the radical's N, O or S. An ion is given in the lowest form that any start reached, even if its bonds changed. Other isomers weren't searched for, and may lie lower.", "energies": "Differences of single points on those structures, with all electrons and scalar relativity (X2C), in x2c-TZVPPall with diffuse s, p and d functions (on H, x2c-TZVPall with a diffuse s). Each electronic state is the lowest found in ωB97X-D3(BJ), and the other methods start from it. Open shells are unrestricted, and so is a singlet where that was found to lower it. The main method is ωB97M-V, whose VV10 term is added after convergence, and B2GP-PLYP is a double hybrid. Each species has the spin that is lowest in ωB97M-V, unless all three other functionals put another lower. PBE0, and r²SCAN more so, tend to spread a hole or an extra electron too widely, which makes such ions too stable. An anion counts only if it holds its electron, in ωB97M-V and at its own structure, since the energy of one that doesn't depends on the basis.", "CCSD(T)": "On BHandHLYP's determinant of the same state, in x2c-QZVPPall with diffuse s to f functions (on H, x2c-TZVPPall with diffuse s and p). The empty orbitals are cut to the natural ones with fillings over about 10⁻⁴, and MP2 adds the rest. The valence is correlated, with the outer core of groups 1 to 12 and the filled d shell of groups 13 and 14. It isn't extrapolated to a complete basis.", "shared_terms": "Every method's value includes the same spin–orbit shift, from two-component X2C with Boettger's screening, in a split-valence basis, with 30% exact and 70% non-collinear Slater exchange, whose spin part is scaled where a transition metal's spin would otherwise change. In tests that scaling itself lowered a state by up to 0.14 eV (2% of an ionisation energy), and which states had it isn't recorded. The shift can also miss much of a degenerate level's lowering, which matters most in small radicals of heavy metals. Adiabatic values and thresholds are for 0 K, with the same unscaled zero-point energies. Vertical ones have none. An affinity is positive where the anion lies below the neutral.", "neutrals_whose_search_was_refined_in_PBE0-D3(BJ)_in_dft": ["PH2(NMe2)", "PH2", "NMe2"]}, "checks_against_measurements": ["On 58 measured vertical ionisation energies of main-group molecules (all closed-shell, and mostly halides, hydrides and organics), ωB97M-V is off by a mean of 0.14 eV (1.3%), which passes the limit of 3% that was set beforehand, as do its trends. It had no case like this one, so this counts as unchecked.", "On 34 measured adiabatic ionisation energies of main-group molecules (mostly small hydrides, halides and alkyls, and none of Ga, In, Sn or Zn), ωB97M-V is off by a mean of 0.16 eV (1.6%), which passes the limit of 3% that was set beforehand, as do its trends. It had no case like this one, so this counts as unchecked.", "On 16 measured thresholds of dissociative ionisation (of halomethanes, three hydrides and three carbonyls), ωB97M-V is off by a mean of 0.25 eV (2.1%), which passes the limit of 3% that was set beforehand, as do its trends. It had no case like this one, so this counts as unchecked.", "Vertical affinities and the other thresholds have no check of their own."], "check_of_the_search": "120 of these molecules, of up to 25 atoms, were drawn at random and calculated again from other starts, with twice the search. Of 63 main-group ones, 59 kept their ionisation energies and adiabatic affinity within 0.05 eV (about 0.5% of an ionisation energy), and in 1 a value changed by over 0.2 eV or only one search found the ion. Of 57 with a transition metal, 54 kept their ionisation energies and adiabatic affinity within 0.05 eV (about 0.5% of an ionisation energy), and in none a value changed by over 0.2 eV or only one search found the ion.", "check_in_a_second_code": "Psi4 1.11 repeated ωB97M-V's single points for 56 small molecules drawn at random, from its own first guess and with no search for the electronic state. Of 99 adiabatic ionisation energies and affinities, 88 agree within 0.02 eV (about 0.2% of an ionisation energy, or 1% of an affinity), and 9 differ by over 0.1 eV. In 8 of those Psi4's total energies are the higher, as they would be if it stopped in a higher state. The median difference is 0.3 meV. ", "ionisation": {"vertical_ionisation_energy": {"eV": {"ωB97M-V": 8.73, "PBE0-D3(BJ)": 8.58, "r²SCAN-D4": 8.48, "B2GP-PLYP-D3(BJ)": 8.73, "CCSD(T)": 8.81}, "agreement": "They agree on its sign, and span 0.33 eV (4% of ωB97M-V's).", "of_which_eV": {"spin–orbit": 0.0}}, "adiabatic_ionisation_energy": {"eV": {"ωB97M-V": 7.84, "PBE0-D3(BJ)": 7.66, "r²SCAN-D4": 7.56, "B2GP-PLYP-D3(BJ)": 7.75, "CCSD(T)": 7.88}, "agreement": "They agree on its sign, and span 0.32 eV (4% of ωB97M-V's).", "of_which_eV": {"zero-point": -0.01, "spin–orbit": 0.0}}, "the_ion's_relaxation_from_the_neutral's_structure_in_ωB97M-V_eV": -0.88, "the_orbital_that_is_emptied_in_ωB97M-V": {"percent_on": {"N 2p": 65, "H 1s": 25}, "rms_radius_Å": 1.6, "without_that_electron_it_is_a": "doublet"}}, "attachment": {"notes": ["At the neutral's structure, PH2(NMe2)⁻ isn't bound in these calculations, so no vertical affinity is given.", "No form of PH2(NMe2)⁻ was found that holds its electron and lies less than 1 eV above PH2(NMe2), in ωB97X-D3(BJ) and without zero-point energy."]}, "breaking": {"a_threshold_is": "The least energy that an electron has to bring, for two parts at rest in their lowest forms. An ion can appear later than that, since no barrier or rate of breaking is calculated, and attachment happens only at the molecule's resonances, which aren't calculated either. A negative threshold means that the step gives out energy. To break a bond into neutrals or an ion pair, an electron usually has to excite the molecule first, which can take several eV more than the energy given. Only the breaks that are listed were calculated, and another, such as one within a ligand or the loss of H2 or HX, may need less.", "breaks": [{"parts": [{"species": "PH(NMe2)", "name": "(dimethylamido)hydridophosphorus", "spins": {"PH(NMe2)": "doublet", "PH(NMe2)⁺": "singlet", "PH(NMe2)⁻": "singlet"}, "in_ωB97M-V_eV": {"adiabatic ionisation energy": 6.64, "adiabatic electron affinity": 0.73}}, {"species": "H", "name": "hydrogen atom", "spins": {"H": "doublet", "H⁺": "singlet", "H⁻": "singlet"}, "in_ωB97M-V_eV": {"adiabatic ionisation energy": 13.45, "adiabatic electron affinity": 0.76}}], "thresholds": [{"bond dissociation energy at 0 K": "PH2(NMe2) → PH(NMe2) + H", "eV": {"ωB97M-V": 3.14, "PBE0-D3(BJ)": 2.98, "r²SCAN-D4": 2.97, "B2GP-PLYP-D3(BJ)": 3.04, "CCSD(T)": 3.14}, "agreement": "They agree on its sign, and span 0.17 eV (5% of ωB97M-V's).", "of_which_eV": {"zero-point": -0.27, "spin–orbit": 0.0}}, {"dissociative ionisation": "e⁻ + PH2(NMe2) → PH(NMe2)⁺ + H + 2 e⁻", "eV": {"ωB97M-V": 9.78, "PBE0-D3(BJ)": 9.79, "r²SCAN-D4": 9.78, "B2GP-PLYP-D3(BJ)": 9.67, "CCSD(T)": 9.76}, "agreement": "They agree on its sign, and span 0.12 eV (1% of ωB97M-V's).", "of_which_eV": {"zero-point": -0.21, "spin–orbit": 0.0}, "dissociation_energy_of_PH2(NMe2)⁺_into_these_in_ωB97M-V_eV": 1.94}, {"dissociative ionisation": "e⁻ + PH2(NMe2) → PH(NMe2) + H⁺ + 2 e⁻", "eV": {"ωB97M-V": 16.59, "PBE0-D3(BJ)": 16.62, "r²SCAN-D4": 16.58, "B2GP-PLYP-D3(BJ)": 16.61, "CCSD(T)": 16.74}, "agreement": "They agree on its sign, and span 0.16 eV (1% of ωB97M-V's).", "of_which_eV": {"zero-point": -0.27, "spin–orbit": 0.0}, "dissociation_energy_of_PH2(NMe2)⁺_into_these_in_ωB97M-V_eV": 8.75}, {"dissociative attachment": "e⁻ + PH2(NMe2) → PH(NMe2)⁻ + H", "eV": {"ωB97M-V": 2.4, "PBE0-D3(BJ)": 2.36, "r²SCAN-D4": 2.35, "B2GP-PLYP-D3(BJ)": 2.4, "CCSD(T)": 2.37}, "agreement": "They agree on its sign, and span 0.05 eV (2% of ωB97M-V's).", "of_which_eV": {"zero-point": -0.32, "spin–orbit": 0.0}}, {"dissociative attachment": "e⁻ + PH2(NMe2) → PH(NMe2) + H⁻", "eV": {"ωB97M-V": 2.38, "PBE0-D3(BJ)": 2.4, "r²SCAN-D4": 2.3, "B2GP-PLYP-D3(BJ)": 2.53, "CCSD(T)": 2.42}, "agreement": "They agree on its sign, and span 0.23 eV (10% of ωB97M-V's).", "of_which_eV": {"zero-point": -0.27, "spin–orbit": 0.0}}, {"ion pair": "e⁻ + PH2(NMe2) → PH(NMe2)⁺ + H⁻ + e⁻", "eV": {"ωB97M-V": 9.01, "PBE0-D3(BJ)": 9.21, "r²SCAN-D4": 9.11, "B2GP-PLYP-D3(BJ)": 9.16, "CCSD(T)": 9.04}, "agreement": "They agree on its sign, and span 0.20 eV (2% of ωB97M-V's).", "of_which_eV": {"zero-point": -0.21, "spin–orbit": 0.0}}]}, {"parts": [{"species": "PH2", "name": "phosphorus dihydride", "spins": {"PH2": "doublet", "PH2⁺": "singlet", "PH2⁻": "singlet"}, "in_ωB97M-V_eV": {"adiabatic ionisation energy": 9.68, "adiabatic electron affinity": 1.23}}, {"species": "NMe2", "name": "dimethylaminyl radical", "spins": {"NMe2": "doublet", "NMe2⁺": "singlet", "NMe2⁻": "singlet"}, "in_ωB97M-V_eV": {"adiabatic ionisation energy, to NMe2⁺ (rearranged)": 5.76, "adiabatic electron affinity": 0.47}, "notes": ["NMe2⁺ has 1 stretched or broken C–H bond (1.97 Å) and 1 new N–H contact at a bonding distance (1.02 Å).", "In the search's def2-SVP, the lowest form with the neutral's bonds is a triplet 3.2 eV higher, which may not be a minimum."]}], "thresholds": [{"bond dissociation energy at 0 K": "PH2(NMe2) → PH2 + NMe2", "eV": {"ωB97M-V": 2.83, "PBE0-D3(BJ)": 2.67, "r²SCAN-D4": 2.47, "B2GP-PLYP-D3(BJ)": 2.76, "CCSD(T)": 2.8}, "agreement": "They agree on its sign, and span 0.36 eV (13% of ωB97M-V's).", "of_which_eV": {"zero-point": -0.27, "spin–orbit": 0.0}}, {"dissociative ionisation": "e⁻ + PH2(NMe2) → PH2⁺ + NMe2 + 2 e⁻", "eV": {"ωB97M-V": 12.51, "PBE0-D3(BJ)": 12.66, "r²SCAN-D4": 12.63, "B2GP-PLYP-D3(BJ)": 12.55, "CCSD(T)": 12.59}, "agreement": "They agree on its sign, and span 0.15 eV (1% of ωB97M-V's).", "of_which_eV": {"zero-point": -0.26, "spin–orbit": 0.0}, "dissociation_energy_of_PH2(NMe2)⁺_into_these_in_ωB97M-V_eV": 4.67}, {"dissociative ionisation": "e⁻ + PH2(NMe2) → PH2 + NMe2⁺ (rearranged) + 2 e⁻", "eV": {"ωB97M-V": 8.58, "PBE0-D3(BJ)": 8.55, "r²SCAN-D4": 8.46, "B2GP-PLYP-D3(BJ)": 8.49, "CCSD(T)": 8.54}, "agreement": "They agree on its sign, and span 0.12 eV (1% of ωB97M-V's).", "of_which_eV": {"zero-point": -0.12, "spin–orbit": 0.0}, "dissociation_energy_of_PH2(NMe2)⁺_into_these_in_ωB97M-V_eV": 0.75}, {"dissociative attachment": "e⁻ + PH2(NMe2) → PH2⁻ + NMe2", "eV": {"ωB97M-V": 1.6, "PBE0-D3(BJ)": 1.52, "r²SCAN-D4": 1.35, "B2GP-PLYP-D3(BJ)": 1.65, "CCSD(T)": 1.59}, "agreement": "They agree on its sign, and span 0.30 eV (19% of ωB97M-V's).", "of_which_eV": {"zero-point": -0.28, "spin–orbit": 0.0}}, {"dissociative attachment": "e⁻ + PH2(NMe2) → PH2 + NMe2⁻", "eV": {"ωB97M-V": 2.36, "PBE0-D3(BJ)": 2.27, "r²SCAN-D4": 2.07, "B2GP-PLYP-D3(BJ)": 2.3, "CCSD(T)": 2.29}, "agreement": "They agree on its sign, and span 0.29 eV (12% of ωB97M-V's).", "of_which_eV": {"zero-point": -0.34, "spin–orbit": 0.0}}, {"ion pair": "e⁻ + PH2(NMe2) → PH2⁻ + NMe2⁺ (rearranged) + e⁻", "eV": {"ωB97M-V": 7.36, "PBE0-D3(BJ)": 7.41, "r²SCAN-D4": 7.34, "B2GP-PLYP-D3(BJ)": 7.38, "CCSD(T)": 7.32}, "agreement": "They agree on its sign, and span 0.09 eV (1% of ωB97M-V's).", "of_which_eV": {"zero-point": -0.13, "spin–orbit": 0.0}}]}], "notes": ["In ωB97M-V the lowest dissociative ionisation here is e⁻ + PH2(NMe2) → PH2 + NMe2⁺ (rearranged) + 2 e⁻, at 8.58 eV. It's the lowest in the other methods too.", "Of the thresholds given, the lowest whose ion keeps its own bonds is e⁻ + PH2(NMe2) → PH(NMe2)⁺ + H + 2 e⁻, at 9.78 eV.", "In ωB97M-V the lowest dissociative attachment here is e⁻ + PH2(NMe2) → PH2⁻ + NMe2, at 1.60 eV. It's the lowest in the other methods too."]}, "structures": [{"species": "PH2(NMe2)", "spin": "singlet", "in_ωB97X-D3(BJ)": {"parts": [{"part": "P", "count": 1, "Hirshfeld_charge_e": 0.1}, {"part": "H", "count": 1, "distances_Å": {"P–H": 1.417}, "Hirshfeld_charge_e": -0.01}, {"part": "H", "count": 1, "distances_Å": {"P–H": 1.433}, "Hirshfeld_charge_e": -0.03}, {"part": "NMe2", "count": 1, "distances_Å": {"P–N": 1.701}, "Hirshfeld_charge_e": -0.07}], "angles_degrees": {"H–P–H": [93], "H–P–N": [98, 102]}, "zero_point_energy_eV": 2.757, "atoms_Å": "P 0.000 0.000 0.000; H -0.247 -0.433 1.326; H -0.374 1.350 0.301; C 2.381 0.216 -1.195; N 1.698 0.064 0.080; C 2.321 0.813 1.155; H 1.882 -0.388 -1.955; H 2.403 1.260 -1.542; H 3.415 -0.131 -1.103; H 2.216 1.901 1.019; H 1.864 0.543 2.109; H 3.388 0.576 1.205"}}, {"species": "PH2(NMe2)⁺", "spin": "doublet", "⟨S²⟩_in_ωB97M-V": 0.76, "starts_relaxed": {"by the learned potential": 22, "by DFT": 2}, "in_ωB97X-D3(BJ)": {"parts": [{"part": "P", "count": 1, "Hirshfeld_charge_e": 0.4, "Hirshfeld_spin": 0.35}, {"part": "H", "count": 2, "distances_Å": {"P–H": 1.407}, "Hirshfeld_charge_e": 0.07, "Hirshfeld_spin": 0.04}, {"part": "NMe2", "count": 1, "distances_Å": {"P–N": 1.668}, "Hirshfeld_charge_e": 0.46, "Hirshfeld_spin": 0.56}], "angles_degrees": {"H–P–H": [104], "H–P–N": [102]}, "zero_point_energy_eV": 2.744, "atoms_Å": "P 0.000 0.000 0.000; H -0.534 0.696 1.101; H -0.744 0.471 -1.098; C 2.089 0.832 -1.538; N 1.466 0.765 -0.218; C 2.324 1.083 0.923; H 1.375 0.562 -2.315; H 2.435 1.855 -1.700; H 2.948 0.156 -1.573; H 2.672 2.112 0.810; H 1.773 0.985 1.857; H 3.188 0.413 0.929"}}], "run_times": ["ωB97X-D3(BJ) relaxations of a neutral species, with its vibrations, and its single points in four functionals and with spin–orbit coupling, and its ions at that structure, its Hartree–Fock orbitals and its dipole in small fields, in PySCF, 5 runs (1 to 12 atoms): 6 to 571 s each on 4 vCPUs (AMD EPYC).", "CCSD(T) in a quadruple-zeta basis, in PySCF, 5 runs (11 to 12 atoms): 74 to 430 s each on 8 vCPUs (AMD EPYC).", "search over the ions' shapes, conformers and spins, with the learned potential OrbMol-v2, 4 runs (3 to 12 atoms): 16 to 78 s each on 4 vCPUs (AMD EPYC).", "ωB97X-D3(BJ) relaxations of a cation, with its vibrations, and its single points in four functionals and with spin–orbit coupling, in PySCF, 5 runs (1 to 12 atoms): 4 to 1,231 s each on 4 vCPUs (AMD EPYC, Intel Xeon).", "ωB97X-D3(BJ) relaxations of an anion, in PySCF (12 atoms): 453 s on 4 vCPUs (AMD EPYC).", "search over shapes, conformers and spins, with the learned potential OrbMol-v2 (11 atoms): 26 s on 4 vCPUs (AMD EPYC).", "ωB97X-D3(BJ) relaxations of an anion, with its vibrations, and its single points in four functionals and with spin–orbit coupling, in PySCF, 4 runs (1 to 11 atoms): 4 to 544 s each on 4 vCPUs (AMD EPYC).", "CCSD(T) in a quadruple-zeta basis, in PySCF, 9 runs (1 to 9 atoms): 4 to 250 s each on 4 vCPUs (AMD EPYC, Intel Xeon)."]}